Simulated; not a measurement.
{"formula": "CaCo3Si4O12", "space_group": "P1", "property": "refractive index and optical absorption", "method": {"name": "r²SCAN+U by independent particles, moved to HSE06's gap, without excitons, local fields, phonons or spin–orbit coupling", "program": "dft", "known_error": "We have no test on magnets, and in our tests on 54 other crystals with direct gaps over 1.2 eV, it missed the refractive index measured below the gap by 3% on average."}, "notes": ["In a magnet one shift for all transitions is crude, and those within an ion's own shell, which colour many such crystals, are missing.", "The onsets share the error of HSE06's gap. In our tests on 44 magnetic insulators of 3d metals, HSE06 missed the measured gap, mostly an edge of absorption, by 0.7 eV on average, and was usually too wide.", "The remaining notes are on the crystal's structure and ground state.", "In our tests on oxides, the gap in r²SCAN with a U missed measured ones by 0.5 eV on average, and was about as often too wide as too narrow.", "r²SCAN+U can choose the wrong magnetic order, or give one to a crystal that really has none.", "With a U, an order of the d orbitals can distort a crystal far more than it really does."], "caution": "Some of these results are doubtful; see the notes after them.", "values": {"refractive_index_at_long_wavelengths": 1.74, "electronic_permittivity": 3.02, "refractive_index_at_589_nm": 1.76, "refractive_index_at_589_nm_by_polarisation": {"at 45° from a": 1.74, "at 45° from b": 1.75, "another way at 45° from a": 1.78}, "birefringence_at_long_wavelengths": 0.037, "birefringence_at_589_nm": 0.039, "abbe_number": 55, "onset_of_direct_absorption_at_1_per_μm_eV": 4.33, "onset_above_band_gap_eV": 0.3, "onset_of_direct_absorption_at_10_per_μm_eV": 6.44, "direct_absorption_at_589_nm_per_μm": 0, "efficiency_of_an_ideal_solar_cell_0.5_μm_thick_by_direct_absorption_percent": 0.0}, "structure": {"cell": {"a": 5.25, "b": 6.622, "c": 6.626, "alpha": 84.98, "beta": 77.43, "gamma": 77.66}, "sites": [["Ca", "1a", 0, 0, 0], ["Co", "1a", 0.0003, 0.3896, 0.613], ["Co", "1a", 0.5005, 0.1999, 0.8007], ["Co", "1a", 0.5005, 0.5564, 0.4469], ["Si", "1a", 0.4908, 0.1022, 0.3194], ["Si", "1a", 0.5091, 0.6815, 0.8997], ["Si", "1a", 0.9992, 0.9152, 0.4958], ["Si", "1a", 0.9997, 0.5038, 0.0862], ["O", "1a", 0.098, 0.3284, 0.9168], ["O", "1a", 0.1155, 0.6793, 0.5638], ["O", "1a", 0.2419, 0.6339, 0.0719], ["O", "1a", 0.2473, 0.9815, 0.3193], ["O", "1a", 0.3978, 0.2694, 0.4991], ["O", "1a", 0.4207, 0.9098, 0.8092], ["O", "1a", 0.5802, 0.1924, 0.0907], ["O", "1a", 0.6023, 0.5031, 0.7309], ["O", "1a", 0.753, 0.6807, 0.0194], ["O", "1a", 0.7572, 0.9293, 0.3664], ["O", "1a", 0.8823, 0.4352, 0.3214], ["O", "1a", 0.9028, 0.0836, 0.6718]], "relaxed_in": "r²SCAN+U (U = 2.3 eV on Co)", "starting_structure": "a calculated one from the Materials Project"}, "ground_state": {"method": "r²SCAN+U", "program": "dft", "energy_above_hull_meV_per_atom": 14, "magnetic_order": "antiferromagnetic"}, "notes_on_the_results": {"notes": ["Every transition is moved up by 1.08 eV, which makes the least direct gap 4.03 eV, as in HSE06. That is also its band gap.", "The transition across r²SCAN+U's least direct gap is forbidden or nearly so: its Kane energy 2|p|²/m is under 0.01 eV. No transition at that point up to 3.0 eV higher has a mean Kane energy of 1 eV.", "Some polarisation reaches 1 per μm at 4.31 eV, but from 4.45 to 4.61 eV none does, and only at 4.93 eV do they all. The first polarisation lies at 35° from a and the last at 44° from b, 85° apart. In between, the strongest absorption falls back to 0.18 per μm, at 4.73 eV.", "A weaker band lies below the main absorption, and the onset at 1 per μm may be either's.", "The remaining notes are on the crystal's structure and ground state.", "The crystal's structure is within 0.1 Å of space group C2.", "The crystal's relaxation began in space group C2 with 20 atoms in the primitive cell, and didn't keep that symmetry."]}, "run_times": {"this_property": ["HSE06 single point with band energies (40 atoms, 16 k-points, bands at 4 k-points, spin-polarised): 2.5 min on 16 vCPUs (AMD EPYC).", "r²SCAN+U single point with independent-particle optics (40 atoms, 96 k-points, 48-point k-mesh for the optics, 292 bands, k·p interpolation between the k-points, spin-polarised): 4.2 min on 16 vCPUs (AMD EPYC).", "r²SCAN+U single point with independent-particle optics (40 atoms, 96 k-points, 1 k-point for the optics, 98 empty bands, spin-polarised): 5.2 min on 16 vCPUs (AMD EPYC).", "Together these used 3.2 vCPU-hours."]}}